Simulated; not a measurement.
{"formula": "TiMnRu2", "space_group": "Fm-3m", "property": "optical response and colour of a metal", "method": {"name": "r²SCAN", "program": "dft", "known_error": "In our tests on 21 metals, its reflectance near 633 nm missed the measured one by 4 percentage points in the median, but by 19 to 28 in copper, TiN and AuAl₂, and in an earlier test by 38 in VN."}, "notes": ["The spectrum is that of independent particles, without local fields or spin–orbit coupling. The free electrons' damping isn't calculated, but taken as 0.1 eV. The transitions between bands are smeared by 0.1 eV, and their lifetimes, which would smooth peaks and dips, are left out.", "A reflectance is a flat surface's at normal incidence, and the colour is that of its mirror reflection in daylight. They and ε are means over polarisations. The film is free-standing and has that mean ε, and the sunlight is AM1.5G. The sphere is far smaller than the wavelength, and a value for a range is a mean over photon energy. The dip is the lowest clear local minimum from 390 to 750 nm, and its place is only rough.", "These are the figures of the magnetic order that is given, and can change much with that order. The plasma energy and colour can be far off if the moments are false. Its magnetic order, with its orbitals, has less symmetry than the structure, and so adds to any difference between polarisations. Domains, or warmth, would average that part out.", "The lowest plasmon is taken as the first energy at which ε₁ rises through zero with an ε₂ under 2, or under 5 if that zero is sharp. The strongest peak of energy loss can lie far higher. Over 8 eV ε₁ often grazes zero, so the plasmon can be many eV wide, and another zero could have counted. Its energy hasn't been tested against measurement.", "The remaining notes are on the crystal's structure and ground state.", "r²SCAN can give a metal moments that are too large, or that the real one lacks, and can choose the wrong order."], "caution": "The crystal's structure or ground state is in some doubt; see the notes after the results.", "values": {"unscreened_plasma_energy_of_free_electrons_eV": 3.65, "polarisation_of_plasmon_and_onset": "in the direction in which the crystal conducts best", "lowest_plasmon_eV": 10.22, "interband_onset_eV": null, "reflectance_percent": {"450 nm": 60, "550 nm": 56, "633 nm": 54, "650 nm": 54}, "permittivity_at_633_nm": {"ε1": 8.6, "ε2": 27}, "dip_in_reflectance": {"wavelength_nm": 670, "reflectance_percent": 54}, "interband_ε2": {"0.5 eV": 89, "0.75 eV": 70, "1 eV": 54, "1.25 eV": 37, "1.5 eV": 28, "2 eV": 27, "3 eV": 28, "5 eV": 11}, "colour_CIELAB": {"L*": 80, "a*": 0, "b*": -3, "C*": 3}, "sunlight_absorbed_by_an_opaque_piece_percent": 38, "daylight_through_a_10_nm_film_percent": 14, "width_of_hyperbolic_range_eV": null, "absorption_of_a_small_sphere_in_water_um2_per_um3": {"400 to 700 nm": 8.3, "700 to 1350 nm": 4.2}, "mean_interband_ε2_from_800_to_2500_nm": 54}, "structure": {"cell": {"a": 6.07}, "sites": [["Ti", "4a", 0, 0, 0], ["Mn", "4b", 0.5, 0.5, 0.5], ["Ru", "8c", 0.25, 0.25, 0.25]], "relaxed_in": "r²SCAN", "starting_structure": "a calculated one from the Alexandria database"}, "ground_state": {"method": "r²SCAN", "program": "dft", "energy_above_hull_meV_per_atom": 32, "magnetic_order": "antiferromagnetic"}, "notes_on_the_results": {"notes": ["The free electrons' plasma energy is 3.65 eV (3.8 at 45° from b, 3.8 at 35° from a and 3.2 at 55° from c). The plasmon is given for light polarised in the direction in which the crystal conducts best. That polarisation's ε₁ first rises through zero at 1.53 eV, but with an ε₂ of 29 that is too damped to count as a plasmon. The lowest zero that is sharp, or has little loss, is the plasmon at 10.22 eV.", "Up to 8 eV, the mean ε₂ of the transitions between bands has a local peak of 32 at 2.6 eV. For light polarised in the direction in which the crystal conducts best, the ε₂ of the transitions between bands is already over 1 at 0.3 eV, the lowest energy that is looked at, so no onset is given. A clear window, in which it stays under 1 just above the plasmon, is looked for only where the plasmon lies under 5 eV.", "At 633 nm, depending on the polarisation, the reflectance runs from 53 to 56%, a contrast of 3 points.", "The absorption of a small sphere of it in water has no strong, clear peak between 0.5 and 5 eV, but rises to 40 μm² per μm³ by 5 eV. The sphere's plasmon needs ε₁ near −3.5 and a small ε₂.", "From 0.54 eV to 0.86 eV, ε₁ is negative for one polarisation and positive for another, and that is the widest of several such stretches. But to count as hyperbolic it has to be larger in size than ε₂ in both, and no such range is 0.05 eV wide. Within that stretch it comes nearest at 0.76 eV, where ε is −13 + 70i at 35° from a and 9.0 + 76i at 55° from a.", "The order of its spins splits polarisations that the structure makes alike, so its contrast between polarisations and any hyperbolic range may owe something to that order, and aren't given as values.", "The remaining notes are on the crystal's structure and ground state.", "In its magnetic order, a distortion strains the crystal by up to 0.4%, which is averaged out in the structure that is given."]}, "run_times": {"this_property": ["r²SCAN single point with independent-particle optics (8 atoms, 864 k-points, 136 bands, k·p interpolation between the k-points, spin-polarised): 87 s on 16 vCPUs (Intel Xeon)."]}}